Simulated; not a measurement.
{"formula": "SrCuAtO6", "space_group": "P312", "property": "orbital make-up of the electronic states", "method": {"name": "r²SCAN+U (U = 3 eV on Cu), with Löwdin's projections of the states", "program": "our DFT code", "known_error": "In our tests on eleven compounds of Cr to Ni, VASP's U, which acts on other orbitals than our DFT code's, gave the d states 1 to 9 points more of the valence edge, in one made the lowest empty state another band's, and moved the d states' centre up by up to 0.4 eV and the anion's p down by up to 0.6 in the five where those were compared, while another choice of orbitals often changes a share by 10 to 60% of itself."}, "notes": ["Our DFT code projects the states on free atoms' orbitals, made orthogonal by Löwdin's method, and our own script averages over energy, so counts and shares are approximate.", "A shell's centre is the mean energy of the middle 80% of its filled states, over all its element's atoms, and its marks are the means around their 10% and 90% points. Its count includes its share of the bonds, so a formally empty shell has one too.", "What a shell has below the lowest energy that is counted, as in the 2s bands of N, O and F, is left out, so its count can be short.", "Energies are from the valence-band top, and states are counted down to −12 eV. A shell may have gaps between its marks, so its centre is a mean and needn't be a level. Weight in a distant band can pull a mark far out, and the centre too.", "The U lowers the filled states of the shell that it acts on and raises the empty ones, so these figures depend on its size.", "The shares of the highest filled and the lowest empty state are means over any states that are degenerate with them. Those within 0.3 eV can differ, since a flatter band nearby can outweigh that state.", "The rest of the states lies in shells that aren't named, such as most elements' outer s, or in no orbital, as between the atoms. Most metals' empty p shells aren't projected on, so their neighbours' counts and shares take in part of that weight.", "The empty d shell of Sr is projected on for the shares, and not for the counts.", "The d shell of Sr is wide enough to take in part of the neighbours' states, so its weight in the filled states can be too high.", "These states are calculated without spin–orbit coupling, which would split At 6p.", "The remaining notes are on the crystal's structure and ground state.", "Nearly all the compounds of At from which the hull is built are copies of like elements' compounds, so a missing competing phase is likelier than usual.", "Spin–orbit coupling, left out unless a result names it, is strong in At. In our r²SCAN tests it raised four astatides' formation energies by 0.2 eV per At atom, lowered KAtF₄'s by as much, and narrowed the astatides' gaps by up to 0.9 eV.", "In our tests on ten oxides and oxychlorides of divalent Cu, the gap in r²SCAN with a U missed measured ones by 0.4 eV on average, and was from 1.0 too narrow to 0.4 too wide.", "r²SCAN+U can choose the wrong magnetic order, or give one to a crystal that really has none."], "structure": {"cell": {"a": 5.238, "c": 5.443}, "sites": [["Sr", "1a", 0, 0, 0], ["Cu", "1d", "1/3", "2/3", 0.5], ["At", "1f", "2/3", "1/3", 0.5], ["O", "6l", 0.001, 0.3762, 0.7064]], "relaxed_in": "r²SCAN+U (U = 3 eV on Cu)", "starting_structure": "a guess, made by putting other elements into another crystal's structure, with its cell estimated from like compounds, by learned potentials and a fit to DFT's volumes"}, "values": {"filled_shells": {"Cu 3d": {"electrons_per_atom": 8.9, "centre_eV": -4.42, "lower_mark_eV": -6.1, "upper_mark_eV": -1.9}, "At 6p": {"electrons_per_atom": 1.5, "centre_eV": -5.21, "lower_mark_eV": -6.2, "upper_mark_eV": -3.4}, "O 2p": {"electrons_per_atom": 5.0, "centre_eV": -2.02, "lower_mark_eV": -5.1, "upper_mark_eV": -0.5}}, "shares_within_0.3_eV_of_the_valence_band_top_percent": {"O 2p": 86, "Cu 3d": 11, "Sr 4d": 1, "the rest": 2}, "shares_within_0.3_eV_of_the_conduction_band_bottom_percent": {"O 2p": 50, "Cu 3d": 41, "Sr 4d": 1, "At 6p": 1, "the rest": 6}, "shares_of_the_highest_filled_state_percent": {"O 2p": 86, "Cu 3d": 12, "Sr 4d": 1, "the rest": 2}, "shares_of_the_lowest_empty_state_percent": {"O 2p": 46, "Cu 3d": 45, "Sr 4d": 2, "At 6p": 1, "the rest": 6}}, "ground_state": {"method": "r²SCAN+U", "program": "our DFT code", "energy_above_hull_meV_per_atom": 88, "magnetic_order": "antiferromagnetic"}, "run_times": {"this_property": ["Our DFT code, r²SCAN+U single point with density of states, 2 runs (18 atoms, 6×6×6 k-mesh, 12×12×12 k-mesh for the density of states, spin-polarised): 4.0 to 8.1 min each on 16 vCPUs (Intel Xeon).", "Of these, the runs added for the analysis of the shells (methods run: r²SCAN+U) used 2.1 vCPU-hours.", "Of these, the runs added for the analysis of the band edges (methods run: r²SCAN+U) used 65 vCPU-minutes.", "A calculation may also rest on runs that weren't added for it."]}}